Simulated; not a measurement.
{"material": "amorphous Si₄₇Hf₃₂Y₂₁ oxide", "nominal_atomic_percent": {"Hf": 11.05, "O": 65.46, "Si": 16.23, "Y": 7.25}, "how_its_cells_were_made": "The learned potential PET-MAD-S 1.6 cooled 6 melts of about 100 atoms (starting temperature 4300 to 4500 K) at 94 to 99 K/ps, with its pressure corrected to DFT's, to 45% of their starting temperature, and then to 300 K in a few ps. VASP, in r²SCAN+rVV10 without spin, then relaxed each glass's atoms and volume at 0 K. Springs kept the hot anions from pairing. So fast a quench leaves more disorder than a real glass has, and the composition may really crystallise or unmix.", "cell": "Number 1 of 6. One cell's values scatter about the glass's.", "atoms_in_the_cell": {"Hf": 11, "O": 66, "Si": 16, "Y": 8}, "structure": {"method": "A learned potential's quench, last relaxed in r²SCAN+rVV10 by our DFT code.", "cubic_cell_side_angstrom": 11.034, "positions_angstrom": {"Hf": [[10.51, 1.99, 4.07], [3.25, 0.08, 9.78], [1.68, 4.91, 7.31], [0.57, 6.19, 10.96], [6.16, 1.8, 9.41], [8.37, 7.41, 9.3], [2.04, 10.4, 4.07], [9.39, 5.06, 6.0], [4.45, 3.74, 6.24], [9.6, 2.86, 0.66], [1.67, 8.18, 8.33]], "O": [[2.39, 10.11, 8.38], [7.6, 1.49, 7.76], [2.36, 0.78, 2.62], [10.66, 1.82, 10.3], [3.81, 7.6, 8.9], [9.35, 3.25, 2.68], [4.57, 0.94, 8.71], [10.22, 10.13, 10.74], [9.06, 7.0, 7.17], [7.92, 9.4, 3.36], [8.86, 9.23, 8.3], [1.41, 8.48, 10.56], [1.66, 0.03, 0.26], [5.73, 8.19, 2.24], [6.86, 10.28, 1.1], [8.22, 7.34, 1.98], [4.67, 9.75, 10.64], [0.52, 3.73, 8.48], [9.84, 7.08, 10.47], [1.19, 6.28, 8.91], [6.16, 3.78, 10.44], [9.16, 9.35, 5.65], [5.62, 1.36, 0.29], [6.43, 1.32, 2.89], [5.71, 3.17, 7.84], [2.04, 1.65, 9.19], [5.36, 5.92, 0.54], [10.81, 4.48, 0.42], [7.02, 10.92, 9.66], [7.88, 4.13, 6.88], [4.25, 7.26, 4.23], [8.34, 2.86, 9.8], [6.83, 7.36, 4.43], [5.61, 5.09, 5.14], [0.3, 5.44, 6.03], [6.82, 10.69, 5.38], [8.27, 1.26, 0.99], [2.48, 5.41, 0.21], [8.7, 5.4, 4.25], [6.25, 2.46, 5.55], [6.32, 4.12, 2.2], [0.13, 8.7, 7.26], [10.87, 1.31, 1.89], [9.57, 3.08, 5.35], [1.51, 8.59, 4.4], [10.9, 1.19, 7.89], [9.11, 0.4, 3.97], [7.68, 5.57, 9.18], [3.14, 7.82, 2.03], [6.85, 8.33, 10.27], [5.31, 7.25, 6.63], [4.11, 9.89, 3.44], [1.14, 3.07, 4.05], [3.87, 5.22, 7.62], [1.79, 2.72, 0.87], [0.66, 0.54, 4.99], [0.33, 9.58, 1.91], [0.42, 6.53, 1.98], [2.76, 4.93, 5.16], [8.34, 4.58, 0.56], [3.24, 0.01, 5.54], [2.67, 4.54, 2.66], [3.88, 2.75, 4.44], [4.17, 3.5, 0.83], [2.56, 7.2, 6.79], [2.65, 3.04, 6.88]], "Si": [[0.63, 9.69, 0.34], [2.6, 3.69, 4.08], [8.2, 10.29, 4.74], [5.52, 4.38, 0.85], [7.06, 2.77, 6.96], [2.7, 4.06, 1.09], [1.42, 1.25, 1.44], [9.58, 8.56, 6.99], [7.69, 4.32, 10.14], [5.53, 6.69, 5.1], [7.18, 7.99, 2.96], [6.32, 9.81, 10.63], [4.3, 8.37, 3.0], [0.52, 2.21, 9.02], [6.7, 0.9, 1.37], [4.0, 6.84, 7.5]], "Y": [[9.34, 10.42, 1.85], [1.86, 6.7, 3.69], [9.19, 0.35, 9.04], [4.1, 7.43, 0.05], [1.89, 0.94, 6.88], [7.38, 3.5, 3.85], [9.46, 5.64, 2.18], [5.11, 0.62, 4.52]]}}, "density": {"method": "The volume that VASP's r²SCAN+rVV10 gave after the learned potential's quench.", "known_error": "It was 4% from the measured density (root mean square) in 45 oxide glasses and dense films.", "g_per_cm3": 5.17}, "thermal_conductivity": {"method": "Calculated by the harmonic theory of Allen and Feldman, in r²SCAN+rVV10 without spin, by our plane-wave PAW DFT code. That relaxed the cell's atoms again at its volume, to 0.003 eV/Å, and found its force constants by perturbation theory, at 500 eV and Γ. They were interpolated to 4×4×4 wavevectors, with the long-ranged forces of the Born charges. A mode's diffusivity sums its couplings to the others by the heat flux, and we gave that sum's delta function a Gaussian's standard deviation of 1.2 meV, which is four spacings of the lower half of the modes. The modes have Bose–Einstein statistics, and the structure is frozen at every temperature. Anharmonicity, the long free paths of sound waves, any electrons' heat and a film's interfaces are left out.", "known_error": "It usually reads low, and it failed its check on films. For about 55 bulk oxide glasses at room temperature, it gave a median 0.8 of the measured value, and 0.65 to 1.1 for eight in ten. About a quarter of those were measured as diffusivities, which we multiplied by our own heat capacities. For 19 oxide and nitride films the median was 0.8 too, but that range was 0.5 to 1.6, and it predicted the changes between one laboratory's films no better than assuming none. In–Zn and In–Ga–Zn oxides read 0.45 to 0.75, and no oxide of Hf or Zr could be checked. Other temperatures are nearly unchecked, and the cold values can be much lower still, as Si₃N₄'s was at 100 K.", "at_300_k_w_per_m_k": 0.652, "along_x_y_and_z_at_300_k_w_per_m_k": [0.666, 0.659, 0.631], "by_temperature_w_per_m_k": {"100 K": 0.353, "150 K": 0.47, "200 K": 0.551, "250 K": 0.609, "300 K": 0.652, "400 K": 0.71, "500 K": 0.745, "600 K": 0.768}}, "dielectric_response": {"method": "Perturbation theory in r²SCAN+rVV10 by our DFT code, on a shifted 2×2×2 mesh, with the ions' part from the harmonic modes at Γ. One soft mode can dominate that part in a cell.", "known_error": "These weren't themselves checked against measurements. In 356 oxide cells both constants were a median 2% above those of a method in VASP, whose static constant erred by about 25% against measured oxides. That one was 1.6 to 1.8 times too high for five of nine films with much La or Zr, and only 0.4 to 0.6 of the four highest measured constants, those of Nb₂O₅, SrTa₂O₆, LaLuO₃ and a bismuth borate.", "electronic_dielectric_constant": 3.2, "static_dielectric_constant": 12.6, "mean_born_charges_e": {"Hf": 4.63, "O": -2.03, "Si": 3.33, "Y": 3.76}}, "run_times": ["r²SCAN+rVV10 relaxation, perturbation theory with a field and Allen–Feldman sums in our DFT code (101 atoms): 557 s on 16 vCPUs (AMD EPYC)."]}